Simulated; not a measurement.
{"formula": "Ca2NiSn6", "space_group": "Amm2", "property": "Bader charges", "method": {"name": "r²SCAN, with Bader's analysis of the density", "program": "our DFT code", "known_error": "In our tests on over 100 crystals, our DFT code's and VASP's mean charges of an element differed by 0.01 e in the median, and by about 0.3 e at most, in perchlorates, where our DFT code's match a calculation with all the electrons."}, "notes": ["Sites are numbered by element in the order of the structure's list, and are given only where an element's atoms differ by 0.05 e or more.", "A Bader charge is not an oxidation state: in a salt it's usually smaller, and in an alloy it also counts how the atoms share the space.", "Our own script averages the atoms' charges, and gives any maximum of the density on a bond between two like atoms of a non-metal or metalloid to those atoms.", "Electrons between the atoms, as in an electride, count as an atom's unless the density has a maximum there.", "The values leave out spin–orbit coupling.", "The remaining notes are on the crystal's structure and ground state.", "r²SCAN puts grey tin, the reference for Sn, about 0.1 eV per atom too far below white tin, the metal (against the real difference in Mehl et al., arXiv:2010.07168). So a metal's formation energy can be about 0.1 eV too high for each Sn atom, as our fit to measured intermetallics also finds, with a wide scatter. That changes its energy above the hull only where elemental Sn is a competing phase."], "structure": {"cell": {"a": 4.456, "b": 4.415, "c": 23.9}, "sites": [["Ca", "2a", 0, 0, 0], ["Ca", "2a", 0, 0, 0.3387], ["Ni", "2b", 0.5, 0, 0.5576], ["Sn", "2a", 0, 0, 0.6097], ["Sn", "2a", 0, 0, 0.7307], ["Sn", "2b", 0.5, 0, 0.1102], ["Sn", "2b", 0.5, 0, 0.2319], ["Sn", "2b", 0.5, 0, 0.454], ["Sn", "2b", 0.5, 0, 0.8785]], "relaxed_in": "r²SCAN", "starting_structure": "a calculated one from the Alexandria database"}, "values": {"mean_charges_e": {"Ca": 1.39, "Ni": -0.63, "Sn": -0.36}, "charges_of_unlike_sites_e": {"Sn1": -0.04, "Sn2": -0.21, "Sn3": -0.02, "Sn4": -0.24, "Sn5": -0.77, "Sn6": -0.85}, "mean_basin_volumes_Å3": {"Ca": 15.1, "Ni": 17.8, "Sn": 31.2}}, "ground_state": {"method": "r²SCAN", "program": "our DFT code", "energy_above_hull_meV_per_atom": 42, "magnetic_order": "none"}, "run_times": {"this_property": ["Our DFT code, r²SCAN single point with Bader charges (9 atoms, 495 k-points): 69 s on 4 vCPUs (AMD EPYC)."]}}